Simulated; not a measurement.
{"formula": "Ba2AuSi3", "space_group": "Fmmm", "property": "orbital make-up of the electronic states", "method": {"name": "r²SCAN, with Löwdin's projections of the states", "program": "our DFT code", "known_error": "In our tests on 61 crystals, our DFT code and VASP agreed within 0.05 eV on a centre and 1 point on a share nine times in ten, but another choice of orbitals often changes a share by 10 to 60% of itself, and typically moves a centre by 0.1 eV, or by 0.3 for an early metal's d and 0.7 for a metal's p."}, "notes": ["Our DFT code projects the states on free atoms' orbitals, made orthogonal by Löwdin's method, and our own script averages over energy, so counts and shares are approximate.", "A shell's centre is the mean energy of the middle 80% of its filled states, over all its element's atoms, and its marks are the means around their 10% and 90% points. Its count includes its share of the bonds, so a formally empty shell has one too.", "Energies are from the Fermi level, and states are counted down to −12 eV, or −17 for Ba 5p and Si 3p. A shell may have gaps between its marks, so its centre is a mean and needn't be a level. Weight in a distant band can pull a mark far out, and the centre too.", "Densities of states are of both spins, and are converged to about 5%, except beside narrow peaks and in dips. Those at the Fermi level are averaged over about 0.1 eV, so beside a steep edge they take in its tail.", "The rest of the states lies in shells that aren't named, such as most elements' outer s, or in no orbital, as between the atoms. Most metals' empty p shells aren't projected on, so their neighbours' counts and shares take in part of that weight.", "The empty d shell of Ba is projected on for the shares, and not for the counts.", "The d shell of Ba is wide enough to take in part of the neighbours' states, so its weight at the Fermi level can be too high.", "These states are calculated without spin–orbit coupling, which would split Au 5d and Ba 5p."], "values": {"filled_shells": {"Ba 5p": {"electrons_per_atom": 6.0, "centre_eV": -13.71, "lower_mark_eV": -14.0, "upper_mark_eV": -12.9}, "Au 5d": {"electrons_per_atom": 9.7, "centre_eV": -5.12, "lower_mark_eV": -6.1, "upper_mark_eV": -4.0}, "Si 3p": {"electrons_per_atom": 3.4, "centre_eV": -2.85, "lower_mark_eV": -7.4, "upper_mark_eV": -0.7}}, "states_at_the_fermi_level_per_eV_per_atom": 0.16, "mean_states_per_eV_per_atom_in_ranges_from_the_fermi_level": {"−1.5 to 0 eV": 0.42, "−0.3 to 0 eV": 0.16, "0 to 0.3 eV": 0.27, "0 to 1.5 eV": 0.35}, "shares_at_the_fermi_level_percent": {"Ba 5d": 48, "Si 3p": 38, "Au 5d": 2, "the rest": 12}, "states_at_the_fermi_level_per_eV_per_atom_of_its_element": {"Ba 5d": 0.23, "Au 5d": 0.021, "Si 3p": 0.12}}, "structure": {"cell": {"a": 8.505, "b": 10.062, "c": 14.71}, "sites": [["Ba", "8f", 0.25, 0.25, 0.25], ["Ba", "8h", 0, 0.2468, 0], ["Au", "8i", 0, 0, 0.3336], ["Si", "8i", 0, 0, 0.1621], ["Si", "16n", 0.2448, 0, 0.0812]], "relaxed_in": "r²SCAN", "starting_structure": "a calculated one from the Open Quantum Materials Database"}, "ground_state": {"method": "r²SCAN", "program": "our DFT code", "energy_above_hull_meV_per_atom": 0, "magnetic_order": "none"}, "notes_on_the_results": {"notes": ["Within 1.5 eV of the Fermi level the density of states, per eV and atom and averaged over about 0.1 eV, is highest (0.70) at the lower end of that range. Within 1.5 eV of the Fermi level it is lowest (0.13) at −0.10 eV."]}, "run_times": {"this_property": ["Our DFT code, r²SCAN single point with density of states, 2 runs (12 atoms, 6×6×6 k-mesh, 11×11×11 k-mesh for the density of states): 26 to 36 s each on 16 vCPUs (AMD EPYC).", "Of these, the runs added for the analysis of the shells (methods run: r²SCAN) used 6.9 vCPU-minutes.", "Of these, the runs added for the analysis of the Fermi level (methods run: r²SCAN) used 9.6 vCPU-minutes.", "A calculation may also rest on runs that weren't added for it."]}}